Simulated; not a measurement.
{"formula": "SrYb2O4", "space_group": "Pnma", "property": "Bader charges", "method": {"name": "r²SCAN, with Bader's analysis of the density", "program": "our DFT code", "known_error": "In our tests on over 100 crystals, our DFT code's and VASP's mean charges of an element differed by 0.01 e in the median, and by about 0.3 e at most, in perchlorates, where our DFT code's match a calculation with all the electrons."}, "notes": ["A Bader charge is not an oxidation state: in a salt it's usually smaller, and in an alloy it also counts how the atoms share the space.", "Our own script averages the atoms' charges, and gives any maximum of the density on a bond between two like atoms of a non-metal or metalloid to those atoms.", "The values leave out spin–orbit coupling.", "The remaining notes are on the crystal's structure and ground state.", "r²SCAN binds trivalent Yb too weakly, by about 0.6 eV for each Yb atom beyond its usual error, and divalent YbCl₂ by 0.4, in our tests against measurement. It also puts Yb's filled 4f levels too high, which narrows the gap of a compound of divalent Yb or closes it.", "The ground state's band edges weren't searched for again with spin–orbit coupling, so its gap with that may be too wide. The ground state's two gaps alone don't show whether spin–orbit coupling has inverted the bands.", "Beside the open 4f shell of trivalent Ce, Eu or Yb, the gap in r²SCAN usually opens at the 4f levels, and was 4 to 8 times too narrow in our tests on five oxides.", "With spin–orbit coupling a gap in r²SCAN is usually too narrow, unless the bands are inverted, so it needn't be nearer the real one than the gap without.", "r²SCAN can choose the wrong magnetic order, or give one to a crystal that really has none."], "caution": "The crystal's structure or ground state is in some doubt; see the notes after the results.", "structure": {"cell": {"a": 9.946, "b": 3.354, "c": 11.777}, "sites": [["Sr", "4c", 0.2464, 0.25, 0.1509], ["Yb", "4c", 0.074, 0.25, 0.3877], ["Yb", "4c", 0.079, 0.25, 0.8912], ["O", "4c", 0.0751, 0.25, 0.5757], ["O", "4c", 0.2909, 0.25, 0.8269], ["O", "4c", 0.3771, 0.25, 0.5196], ["O", "4c", 0.4802, 0.25, 0.2834]], "relaxed_in": "r²SCAN", "starting_structure": "a measured one from the Crystallography Open Database"}, "values": {"mean_charges_e": {"Sr": 1.57, "Yb": 2.1, "O": -1.44}, "mean_basin_volumes_Å3": {"Sr": 16.0, "Yb": 12.2, "O": 14.4}}, "ground_state": {"method": "r²SCAN", "program": "our DFT code", "energy_above_hull_meV_per_atom": 0, "magnetic_order": "ferromagnetic", "kind_of_order_is_decided_in_this_method": false}, "notes_on_the_results": {"notes": ["The remaining notes are on the crystal's structure and ground state.", "The magnetic order is undecided, since the lowest states are too close to rank with confidence."]}, "run_times": {"this_property": ["Our DFT code, r²SCAN single point with Bader charges (28 atoms, 96 k-points, spin-polarised): 5.0 min on 16 vCPUs (AMD EPYC)."]}}